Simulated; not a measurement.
{"formula": "TiV3O8", "space_group": "Cc", "property": "magnetic ordering temperature, exchange couplings and magnons", "method": {"name": "r²SCAN+U (U = 1.4 eV on Ti and 1 eV on V) fit to collinear orders' energies, with a classical Monte Carlo", "program": "The DFT code and UppASD 6.0.2", "known_error": "On oxides and fluorides with a U it was mostly too low, and came within a quarter of the measured ordering temperature for 7 of 9 in our first test but only 1 of 11 in a second, where it gave 0.1 to 2 times the measured one, and it was far too high for a ferromagnetic iodide."}, "notes": ["The couplings are from the energies of collinear orders, with the relaxed crystal held. 22 runs were made, in cells of up to 48 atoms. The k-meshes have 32 to 80 points.", "The Curie–Weiss temperature is much rougher than an ordering temperature, and can have the wrong sign where couplings compete.", "A coupling's neighbours are the number of such pairs that an atom of its first site has, on average.", "With the same couplings, quantum spins S would have mean-field and Curie–Weiss temperatures (S + 1)/S times as large as these classical ones.", "With a U the couplings and magnons may still be too strong. Classical spins order too low, which can hide that in the temperature.", "An element's sites are numbered as they come in the structure.", "The remaining notes are on the crystal's structure and ground state.", "r²SCAN+U can choose the wrong magnetic order, or give one to a crystal that really has none.", "A U can give moments to a compound with one d electron that really has none, as it does the metal SrVO₃, and VO₂, whose ions really pair."], "caution": "Some of these results are doubtful; see the notes after them.", "structure": {"cell": {"a": 12.207, "b": 3.712, "c": 12.876, "beta": 107.42}, "sites": [["Ti", "4a", 0, 0.005, 0], ["V", "4a", 0.0869, 0.0465, 0.2916], ["V", "4a", 0.2915, 0.0505, 0.9815], ["V", "4a", 0.3818, 0.0007, 0.2733], ["O", "4a", 0.0519, 0.4942, 0.7898], ["O", "4a", 0.0569, 0.0002, 0.14], ["O", "4a", 0.1335, 0.0014, 0.4539], ["O", "4a", 0.2467, -0.0047, 0.8243], ["O", "4a", 0.3221, 0.4969, 0.4901], ["O", "4a", 0.3249, -0.0005, 0.1399], ["O", "4a", 0.4246, 0.4985, 0.8106], ["O", "4a", 0.4531, 0.0036, 0.9672]], "relaxed_in": "r²SCAN+U (U = 1.4 eV on Ti and 1 eV on V)", "starting_structure": "a calculated one from the Alexandria database"}, "values": {"curie_temperature_K": 40, "mean_field_temperature_K": 133, "curie_weiss_temperature_K": 126, "model_keeps_the_order": true, "magnon_bandwidth_meV": 131, "mean_spins_with_what_they_induce_μB": {"V1": 1.0, "V2": 1.0, "V3": 1.0}, "chief_couplings": [{"pair": "V1–V2", "distance_Å": 2.95, "neighbours": 1, "J_meV": 7.0}, {"pair": "V2–V3", "distance_Å": 3.19, "neighbours": 1, "J_meV": 3.1}, {"pair": "V2–V3", "distance_Å": 3.59, "neighbours": 1, "J_meV": 18.6}, {"pair": "V2–V3", "distance_Å": 4.75, "neighbours": 1, "J_meV": 1.5}, {"pair": "V1–V3", "distance_Å": 3.68, "neighbours": 1, "J_meV": 13.9}, {"pair": "V2–V2", "distance_Å": 3.71, "neighbours": 2, "J_meV": 4.8}]}, "ground_state": {"method": "r²SCAN+U", "program": "dft", "energy_above_hull_meV_per_atom": 18, "magnetic_order": "ferromagnetic"}, "notes_on_the_results": {"notes": ["They are fitted to E = −Σ J e·e over pairs of unit vectors, so a positive J favours parallel spins. There are 16 couplings, out to 5.1 Å, which take in those of longer bonds. Of the couplings, 10 are too small to tell from none, and taken as none. The fit has no separate term for 2 bonds within that reach. The fit misses the energies by 0.85 meV per spin, where those energies span 28 meV per spin. With only 7 of the couplings it misses by 1.1, so the others may be standing in for something else, and the results are rough.", "All of one atom's couplings add up to: V1 +20.9, V2 +39.7, V3 +37.1 meV.", "In the model this order is stable against every small turn, so no spiral, canting or other order lies lower.", "In one direction its order has next to no stiffness, since its layers or chains are hardly coupled or since couplings cancel, and a lone layer or chain of such spins never quite orders. So the Monte Carlo's figure is only an estimate: the temperature at which the order spreads across the finite sample that was simulated, or across one of its layers. Whether and where the real crystal orders would depend on its anisotropy and on quantum fluctuations, which are left out.", "The magnons are from linear spin-wave theory without anisotropy, and some spins twist almost freely, at least in one direction, so no stiffness is given for the long waves."]}, "run_times": {"this_property": ["r²SCAN+U single point, 22 runs (spin-polarised): from 37 s (24 atoms, 80 k-points) to 2.4 min (48 atoms, 32 k-points) on 16 vCPUs (AMD EPYC), summing to 37 min.", "UppASD, classical Heisenberg Monte Carlo temperature scan with the model's ground state and spin waves (6 spins and 12 couplings per cell, supercells of some thousands of spins): 42 s on 16 vCPUs (AMD EPYC).", "Together these used 9.9 vCPU-hours."]}}